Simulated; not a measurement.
{"material": "amorphous Ga₀.₉Al₀.₁O₁.₅ on Si", "family": "amorphous insulators on silicon, germanium and other cubic channels", "design": {"channel": "Si", "host": "Ga", "guest": "Al", "share": 0.1, "nitrogen": 0}, "what": "one cell of amorphous Ga₀.₉Al₀.₁O₁.₅", "formula": "Al5Ga45O75", "method": "Quenched from the melt with the learned potential PET-MAD, which also gave the vibrations, and relaxed with its cell in r²SCAN (our DFT code). The gap with vibrations is from one snapshot, so its difference from the gap at rest is noisy. A gap is at Γ. It passes over one filled level for every 20 anions, and up to as many empty ones that are spread over fewer than ten atoms. The optical permittivity is from r²SCAN in VASP.", "check_against_measurements": {"summary": "This method failed its check, against internal photoemission from one group on 12 channels and photoemission from seven groups on silicon. Between channels, a change in the insulator's conduction edge over the channel's valence edge was 0.68 eV off (root mean square), where 0.5 was allowed and predicting no change gives 0.70. A change of insulator was 0.69 eV off for electrons, against 0.64, and 0.87 for holes, against 0.92. Without silica, both were about twice as far off as predicting no change. Against internal photoemission, the conduction edges of insulators other than silica lay 0.5 eV too low on silicon, on average, and 0.5 eV too high on germanium. Barriers for holes were 0.7 eV too high on average, and Al₂O₃'s and HfO₂'s on silicon 0.9 to 2.3 eV too high. Nine of the alloy channels weren't compared, SiGe among them. The channel's gap, which the barrier for electrons subtracts, is unchecked, as are the density, the permittivity and the bonds.", "properties": {}}, "caveats": ["By our own rule, a cell is partly crystallised if its cations' strongest Bragg peak is over half a perfect crystal's. Glassy ones have 0.15 to 0.4 of it, and some lie between.", "The hybrid's gaps of these glasses can miss those of real films by about 2 eV either way. Silica's is 9.9 eV against a measured 8.9 (Afanas'ev and Stesmans, 2000)."], "quench_ps": 15.0, "partly_crystallised": false, "density_g_cm3": 4.371, "optical_permittivity_zz": 3.072, "gap_ev": {"r2scan": 2.747, "hse06": 3.891, "dielectric_dependent_pbe0": 5.392, "dielectric_dependent_pbe0_with_vibrations": 5.174}, "cations": {"Al": {"anions_around": 4.4, "median_bond_angstrom": 1.798}, "Ga": {"anions_around": 4.378, "median_bond_angstrom": 1.878}}, "largest_force_left_ev_angstrom": 0.016, "structure_from_learned_potential": {"lattice_angstrom": [[11.927, 0.0, 0.0], [0.0, 11.927, 0.0], [0.0, 0.0, 11.927]], "sites_fractional": [["O", 0.4885, 0.6122, 0.9752], ["O", 0.6966, 0.9734, 0.604], ["Ga", 0.8996, 0.2143, 0.5456], ["O", 0.6294, 0.8438, 0.186], ["Ga", 0.6928, 0.889, 0.7335], ["O", 0.8261, 0.4271, 0.0115], ["O", 0.2266, 0.3128, 0.8787], ["Ga", 0.0135, 0.0636, 0.3543], ["Ga", 0.4035, 0.9038, 0.203], ["O", 0.5223, 0.5749, 0.7091], ["O", 0.0979, 0.741, 0.5401], ["O", 0.4885, 0.5542, 0.2], ["Ga", 0.7973, 0.4493, 0.4948], ["Al", 0.2005, 0.6545, 0.4821], ["O", 0.5842, 0.9408, 0.8257], ["Ga", 0.588, 0.0942, 0.5683], ["O", 0.3787, 0.1228, 0.319], ["Ga", 0.1478, 0.8338, 0.2548], ["O", 0.5194, 0.5041, 0.4537], ["Ga", 0.4243, 0.6947, 0.6686], ["O", 0.5881, 0.3766, 0.0674], ["O", 0.3093, 0.8642, 0.9701], ["O", 0.9992, 0.1531, 0.2358], ["Ga", 0.5158, 0.1078, 0.0867], ["O", 0.4799, 0.336, 0.8621], ["O", 0.0484, 0.3423, 0.0827], ["Al", 0.2228, 0.407, 0.7523], ["O", 0.213, 0.3085, 0.2484], ["O", 0.9374, 0.696, 0.9469], ["O", 0.2573, 0.9414, 0.2498], ["O", 0.2016, 0.7039, 0.3292], ["Ga", 0.4503, 0.8808, 0.4841], ["Ga", 0.599, 0.6265, 0.49], ["O", 0.0181, 0.2925, 0.493], ["O", 0.1436, 0.1003, 0.4308], ["O", 0.665, 0.5403, 0.9006], ["Al", 0.7094, 0.7741, 0.0843], ["Ga", 0.162, 0.3959, 0.9941], ["O", 0.4116, 0.7506, 0.2273], ["O", 0.5073, 0.2239, 0.5064], ["Ga", 0.4494, 0.4561, 0.7649], ["O", 0.3083, 0.4236, 0.0489], ["Ga", 0.7867, 0.7618, 0.3057], ["Ga", 0.1986, 0.7669, 0.9824], ["O", 0.5901, 0.1533, 0.9564], ["O", 0.1388, 0.322, 0.6591], ["Ga", 0.3638, 0.3037, 0.9606], ["O", 0.0967, 0.7981, 0.1092], ["Ga", 0.3454, 0.2443, 0.2249], ["O", 0.0929, 0.9163, 0.6955], ["Ga", 0.9582, 0.469, 0.0556], ["O", 0.2635, 0.3152, 0.4573], ["Ga", 0.9515, 0.8763, 0.6919], ["Ga", 0.6323, 0.9715, 0.289], ["O", 0.3546, 0.3807, 0.6701], ["O", 0.871, 0.1598, 0.6846], ["O", 0.8394, 0.9046, 0.7953], ["O", 0.6115, 0.1677, 0.7066], ["O", 0.4635, 0.9686, 0.0833], ["O", 0.3011, 0.9219, 0.4893], ["O", 0.5068, 0.7463, 0.5418], ["Ga", 0.8393, 0.6108, 0.6627], ["Ga", 0.1828, 0.7916, 0.6918], ["O", 0.4775, 0.9907, 0.592], ["O", 0.1501, 0.7199, 0.8398], ["O", 0.6443, 0.0843, 0.4217], ["Ga", 0.0621, 0.4438, 0.5908], ["Ga", 0.6168, 0.3065, 0.9398], ["O", 0.1143, 0.5146, 0.7252], ["O", 0.3097, 0.5073, 0.3136], ["O", 0.6718, 0.6393, 0.1304], ["Ga", 0.3091, 0.6328, 0.222], ["Ga", 0.5916, 0.6673, 0.847], ["O", 0.9263, 0.5129, 0.5636], ["Ga", 0.9419, 0.5351, 0.3132], ["Ga", 0.7939, 0.9766, 0.4872], ["Ga", 0.5953, 0.527, 0.0555], ["O", 0.0352, 0.9028, 0.3403], ["O", 0.765, 0.9097, 0.3508], ["O", 0.6989, 0.7716, 0.9421], ["O", 0.9641, 0.5799, 0.164], ["Ga", 0.3355, 0.0163, 0.6575], ["O", 0.473, 0.3132, 0.2859], ["O", 0.725, 0.3324, 0.8302], ["Ga", 0.5312, 0.1801, 0.3534], ["Ga", 0.7484, 0.2435, 0.7077], ["O", 0.3139, 0.8749, 0.7161], ["Ga", 0.1565, 0.2232, 0.536], ["Ga", 0.9915, 0.7984, 0.4518], ["O", 0.47, 0.7578, 0.8023], ["O", 0.7128, 0.7264, 0.7381], ["O", 0.9157, 0.6913, 0.3642], ["Ga", 0.3751, 0.2774, 0.5589], ["O", 0.0566, 0.4278, 0.3074], ["O", 0.9403, 0.7157, 0.7256], ["O", 0.891, 0.8661, 0.546], ["O", 0.8778, 0.5272, 0.7903], ["O", 0.492, 0.9223, 0.341], ["O", 0.8149, 0.4624, 0.3469], ["O", 0.2872, 0.1498, 0.6011], ["O", 0.3946, 0.0528, 0.8098], ["Ga", 0.8291, 0.757, 0.8554], ["Al", 0.1998, 0.4187, 0.3665], ["Al", 0.785, 0.4615, 0.8791], ["O", 0.1569, 0.5139, 0.4805], ["Ga", 0.5446, 0.0867, 0.8218], ["O", 0.597, 0.1115, 0.2191], ["O", 0.2566, 0.6431, 0.072], ["O", 0.3172, 0.5135, 0.8317], ["O", 0.6539, 0.6946, 0.3576], ["O", 0.8399, 0.79, 0.1561], ["O", 0.8952, 0.0877, 0.4531], ["O", 0.3884, 0.205, 0.0784], ["Ga", 0.0336, 0.6064, 0.8262], ["Ga", 0.0598, 0.2885, 0.2274], ["O", 0.2842, 0.6821, 0.6067], ["O", 0.7709, 0.3117, 0.5605], ["Ga", 0.5588, 0.6941, 0.231], ["Ga", 0.4013, 0.8925, 0.8524], ["Ga", 0.2732, 0.0292, 0.3847], ["Ga", 0.963, 0.7194, 0.0962], ["Ga", 0.4652, 0.4623, 0.3208], ["Ga", 0.3473, 0.5606, 0.9765], ["O", 0.0704, 0.514, 0.9537], ["O", 0.7241, 0.5724, 0.5633]]}, "structure_after_r2scan": {"lattice_angstrom": [[12.389, 0.186, 0.016], [0.186, 11.711, -0.045], [0.016, -0.045, 11.713]], "sites_fractional": [["O", 0.4841, 0.6061, 0.9773], ["O", 0.7021, 0.9783, 0.5919], ["Ga", 0.9053, 0.2076, 0.5549], ["O", 0.6255, 0.8626, 0.17], ["Ga", 0.7075, 0.8945, 0.724], ["O", 0.8323, 0.4272, 0.0139], ["O", 0.2297, 0.3152, 0.8738], ["Ga", 0.0213, 0.0613, 0.3582], ["Ga", 0.3505, 0.9006, 0.1207], ["O", 0.518, 0.5838, 0.7213], ["O", 0.104, 0.7434, 0.5437], ["O", 0.4729, 0.5892, 0.2393], ["Ga", 0.8018, 0.4445, 0.4933], ["Al", 0.2066, 0.6547, 0.4871], ["O", 0.6105, 0.9458, 0.8237], ["Ga", 0.5877, 0.0962, 0.5604], ["O", 0.3779, 0.1195, 0.3084], ["Ga", 0.1476, 0.8327, 0.2576], ["O", 0.5239, 0.496, 0.4677], ["Ga", 0.421, 0.7085, 0.6816], ["O", 0.5928, 0.3826, 0.073], ["O", 0.2812, 0.8679, 0.9821], ["O", 0.0112, 0.1464, 0.2335], ["Ga", 0.5127, 0.0966, 0.0706], ["O", 0.4779, 0.342, 0.8627], ["O", 0.0559, 0.3364, 0.0765], ["Al", 0.2236, 0.4145, 0.7493], ["O", 0.2151, 0.308, 0.2401], ["O", 0.9375, 0.6993, 0.9491], ["O", 0.2435, 0.9482, 0.2314], ["O", 0.2159, 0.7115, 0.3362], ["Ga", 0.4617, 0.878, 0.4873], ["Ga", 0.6002, 0.6222, 0.4952], ["O", 0.0199, 0.2805, 0.5006], ["O", 0.1508, 0.0917, 0.4304], ["O", 0.6673, 0.5454, 0.9047], ["Al", 0.7056, 0.7711, 0.0884], ["Ga", 0.1674, 0.3981, 0.996], ["O", 0.4001, 0.7765, 0.1956], ["O", 0.4953, 0.2208, 0.5018], ["Ga", 0.4428, 0.463, 0.7642], ["O", 0.3101, 0.4183, 0.0492], ["Ga", 0.7864, 0.7493, 0.3176], ["Ga", 0.1823, 0.7556, 0.9898], ["O", 0.5888, 0.1553, 0.9503], ["O", 0.1446, 0.3259, 0.6577], ["Ga", 0.3622, 0.2978, 0.9505], ["O", 0.0872, 0.7905, 0.1159], ["Ga", 0.3466, 0.2482, 0.2159], ["O", 0.09, 0.9195, 0.7011], ["Ga", 0.9625, 0.4627, 0.0504], ["O", 0.2592, 0.3093, 0.4545], ["Ga", 0.9567, 0.8735, 0.6977], ["Ga", 0.6307, 0.9692, 0.2904], ["O", 0.3523, 0.3882, 0.667], ["O", 0.8676, 0.1514, 0.6927], ["O", 0.8438, 0.9048, 0.7962], ["O", 0.6123, 0.1737, 0.6989], ["O", 0.452, 0.9634, 0.0274], ["O", 0.318, 0.9271, 0.4871], ["O", 0.5065, 0.7417, 0.554], ["Ga", 0.8371, 0.6089, 0.6637], ["Ga", 0.1845, 0.7966, 0.6969], ["O", 0.4863, 0.99, 0.5978], ["O", 0.1443, 0.7234, 0.8427], ["O", 0.6349, 0.0892, 0.4089], ["Ga", 0.0622, 0.4459, 0.5903], ["Ga", 0.611, 0.3102, 0.9404], ["O", 0.1134, 0.5209, 0.724], ["O", 0.3066, 0.5058, 0.3198], ["O", 0.6494, 0.6477, 0.1406], ["Ga", 0.3235, 0.6414, 0.2288], ["Ga", 0.5939, 0.6753, 0.8475], ["O", 0.9264, 0.5094, 0.5618], ["Ga", 0.9457, 0.5263, 0.3167], ["Ga", 0.805, 0.9726, 0.4824], ["Ga", 0.5982, 0.5338, 0.0541], ["O", 0.0363, 0.8975, 0.3441], ["O", 0.7661, 0.9053, 0.3485], ["O", 0.7019, 0.7665, 0.9433], ["O", 0.9686, 0.5719, 0.1661], ["Ga", 0.3451, 0.0146, 0.6564], ["O", 0.4655, 0.3192, 0.2808], ["O", 0.7204, 0.3323, 0.8334], ["Ga", 0.521, 0.1814, 0.3446], ["Ga", 0.7469, 0.24, 0.7086], ["O", 0.3105, 0.8797, 0.7291], ["Ga", 0.1593, 0.2179, 0.5376], ["Ga", 0.9948, 0.791, 0.4553], ["O", 0.4708, 0.7739, 0.8184], ["O", 0.72, 0.7274, 0.7334], ["O", 0.9187, 0.6846, 0.3702], ["Ga", 0.3682, 0.2763, 0.5582], ["O", 0.0592, 0.4185, 0.313], ["O", 0.9409, 0.7111, 0.7258], ["O", 0.8958, 0.862, 0.5498], ["O", 0.8733, 0.5238, 0.7923], ["O", 0.5206, 0.8806, 0.3492], ["O", 0.8215, 0.4572, 0.3434], ["O", 0.2881, 0.1499, 0.6078], ["O", 0.405, 0.0566, 0.8098], ["Ga", 0.8279, 0.7568, 0.8575], ["Al", 0.2, 0.4176, 0.3644], ["Al", 0.7832, 0.4601, 0.8821], ["O", 0.1552, 0.516, 0.4808], ["Ga", 0.5519, 0.0845, 0.8125], ["O", 0.5775, 0.1008, 0.208], ["O", 0.2573, 0.6418, 0.0769], ["O", 0.313, 0.5213, 0.8322], ["O", 0.6561, 0.693, 0.3638], ["O", 0.8305, 0.7732, 0.1631], ["O", 0.9006, 0.0846, 0.4515], ["O", 0.3878, 0.1973, 0.0691], ["Ga", 0.0313, 0.6106, 0.8264], ["Ga", 0.0688, 0.2819, 0.2236], ["O", 0.2873, 0.6862, 0.6135], ["O", 0.778, 0.3067, 0.5616], ["Ga", 0.546, 0.7359, 0.2448], ["Ga", 0.3946, 0.9062, 0.874], ["Ga", 0.2787, 0.0251, 0.3729], ["Ga", 0.9569, 0.715, 0.1031], ["Ga", 0.4575, 0.4681, 0.3359], ["Ga", 0.3491, 0.5579, 0.9813], ["O", 0.0728, 0.5166, 0.9549], ["O", 0.7255, 0.5662, 0.5652]]}, "run_times": ["r²SCAN and HSE06 on the channel's crystal in our DFT code (8 atoms): 26 s on 16 vCPUs (Intel Xeon).", "melt, quench and vibrations of the glass with PET-MAD, 6 runs (125 atoms): 2,692 to 2,818 s each on 4 vCPUs (AMD EPYC).", "r²SCAN relaxation of the glass in our DFT code, 6 runs (125 atoms): 127 to 565 s each on 16 vCPUs (AMD EPYC, Intel Xeon).", "levels of the glass in our DFT code, once with HSE06 and twice with dielectric-dependent PBE0, 6 runs (125 atoms): 370 to 1,237 s each on 16 vCPUs (AMD EPYC, Intel Xeon).", "melt and quench of the insulator on the channel with PET-MAD, 10 runs (239 atoms): 941 to 1,585 s each on 16 vCPUs (AMD EPYC).", "r²SCAN relaxation of the stack in our DFT code, 10 runs (239 atoms): 124 to 286 s each on 16 vCPUs (AMD EPYC, Intel Xeon)."]}